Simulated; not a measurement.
{"formula": "Y3Sb2Se", "space_group": "P-3m1", "property": "optical response and colour of a metal", "method": {"name": "r²SCAN+rVV10", "program": "dft", "known_error": "In our tests on 21 metals, its reflectance near 633 nm missed the measured one by 4 percentage points in the median, but by 19 to 28 in copper, TiN and AuAl₂, and in an earlier test by 38 in VN."}, "notes": ["The spectrum is that of independent particles, without local fields or spin–orbit coupling. The free electrons' damping isn't calculated, but taken as 0.1 eV. The transitions between bands are smeared by 0.1 eV, and their lifetimes, which would smooth peaks and dips, are left out.", "A reflectance is a flat surface's at normal incidence, and the colour is that of its mirror reflection in daylight. They and ε are means over polarisations. The film is free-standing and has that mean ε, and the sunlight is AM1.5G. The sphere is far smaller than the wavelength, and a value for a range is a mean over photon energy.", "The lowest plasmon is taken as the first energy at which ε₁ rises through zero with an ε₂ under 2, or under 5 if that zero is sharp. The strongest peak of energy loss can lie far higher. Over 8 eV ε₁ often grazes zero, so the plasmon can be many eV wide, and another zero could have counted. Its energy hasn't been tested against measurement."], "values": {"unscreened_plasma_energy_of_free_electrons_eV": 3.68, "least_unscreened_plasma_energy_over_polarisations_eV": 3.11, "polarisation_of_plasmon_and_onset": "across c", "lowest_plasmon_eV": 15.34, "interband_onset_eV": null, "reflectance_percent": {"450 nm": 37, "550 nm": 36, "633 nm": 33, "650 nm": 32}, "permittivity_at_633_nm": {"ε1": 9.4, "ε2": 7.1}, "interband_ε2": {"0.5 eV": 14, "0.75 eV": 3.3, "1 eV": 2.3, "1.25 eV": 4.0, "1.5 eV": 4.5, "2 eV": 7.3, "3 eV": 9.6, "5 eV": 8.9}, "colour_CIELAB": {"L*": 66, "a*": -3, "b*": -2, "C*": 4}, "sunlight_absorbed_by_an_opaque_piece_percent": 62, "daylight_through_a_10_nm_film_percent": 41, "width_of_hyperbolic_range_eV": 0.0, "absorption_of_a_small_sphere_in_water_um2_per_um3": {"400 to 700 nm": 12, "700 to 1350 nm": 12}, "mean_interband_ε2_from_800_to_2500_nm": 4.3}, "structure": {"cell": {"a": 4.275, "c": 10.446}, "sites": [["Y", "1a", 0, 0, 0], ["Y", "2d", "1/3", "2/3", 0.3422], ["Sb", "2d", "1/3", "2/3", 0.8264], ["Se", "1b", 0, 0, 0.5]], "relaxed_in": "r²SCAN+rVV10", "starting_structure": "a calculated one from the Open Quantum Materials Database"}, "ground_state": {"method": "r²SCAN+rVV10", "program": "dft", "energy_above_hull_meV_per_atom": 10, "magnetic_order": "none"}, "notes_on_the_results": {"notes": ["The free electrons' plasma energy is 3.68 eV (3.9 across c and 3.1 along c). The plasmon is given for light polarised across c, where the crystal conducts best. That polarisation's ε₁ first rises through zero at 1.06 eV, but with an ε₂ of 4.1 that is too damped to count as a plasmon. With such a loss a zero counts only if its width is under a fifth of its energy, and this one's width is 0.27 eV, which depends on the assumed damping. The lowest zero that is sharp, or has little loss, is the plasmon at 15.34 eV. By axis, the lowest plasmons are: none under 8 eV (a zero at 1.06 eV is too damped) across c and 1.17 eV along c.", "Up to 8 eV, the mean ε₂ of the transitions between bands has a local peak of 11 at 2.6 eV. For light polarised across c, the ε₂ of the transitions between bands is already over 1 at 0.3 eV, the lowest energy that is looked at, so no onset is given. A clear window, in which it stays under 1 just above the plasmon, is looked for only where the plasmon lies under 5 eV.", "Between 0.5 and 5 eV, a small sphere of it in water absorbs with its most prominent peak at 0.97 eV, where its cross-section for each volume is 26 μm² per μm³ and ε is −3.3 + 3.3i for the polarisation that absorbs most. By 5 eV that cross-section has risen further, to 45. The sphere's plasmon needs ε₁ near −3.5 and a small ε₂.", "From 6.15 eV to 6.74 eV, ε₁ is negative for one polarisation and positive for another, and that is the widest of several such stretches. But to count as hyperbolic it has to be larger in size than ε₂ in both, and no such range is 0.05 eV wide. Within that stretch it comes nearest at 6.47 eV, where ε is −0.54 + 6.4i across c and 0.54 + 6.2i along c.", "The remaining notes are on the crystal's structure and ground state.", "The crystal lies 10 meV per atom above another structure of this formula, one from OQMD in space group Immm."]}, "run_times": {"this_property": ["r²SCAN+rVV10 single point with independent-particle optics (6 atoms, 450 k-points, 101 bands, k·p interpolation between the k-points): 69 s on 4 vCPUs (AMD EPYC)."]}}